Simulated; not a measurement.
{"series": "A molecule breaks one of a surface atom's bonds (the etchant: COF₂; the proton's relay: none; the surface: amorphous SiO₂ with 4.1 F per nm²; the site: 2; the atom's end groups at first: F₂; the kind of bond: one to the solid; the earlier steps' gas: HF)", "what_changes": "the number of earlier steps on that atom", "about": "These values are gathered from the members' own records, and the series may have further members that aren't given here. A pair of members is compared in the methods that have both. The methods disagree on it if two put it in opposite orders, each by more than any stated margin, and it's otherwise too close to tell if one is within that margin. Signs are counted likewise. A percentage is null where the mean size is within the margin. Agreement between methods doesn't show that they're right.", "quantities": [{"quantity": "the barrier from the lowest earlier minimum on the surface to the saddle, in eV", "methods_and_checks": ["Plane-wave PAW DFT on slabs in VASP 6.6.1, with no zero-point terms. A learned potential proposed the structures, r²SCAN+rVV10 converged them, and any other method is a single point on those. Where 17 saddles from the same search were set against experiments, mostly for small molecules on silicon and metals, r²SCAN+rVV10's energy from the gas was off by 0.38 eV on average (70% of their mean size), and too low in 16. Against seven measured activation energies of eliminations from silanes, halodisilanes and germanes in the gas, r²SCAN+rVV10 with zero-point terms was off by 0.18 eV on average (8%), and missed our mark on the changes between like reactions (0.28 eV off, or about 100% of their mean size). On those molecules ωB97M-V (7%) and CCSD(T) (5%) met our marks. The highest step of one atom's removal didn't predict the measured activation energies of eight whole etches of Si and SiO₂, and missed our mark. Three of those, all by halogens or their atoms, had a stage for which no path to a stable product was found, and the other five were off by 0.8 eV on average (about 80%). These checks, and any counts of repeated searches, are from calculations in our DFT code, another code. The quickest 26 of 28 steps that were searched afresh in both codes had the same sort of outcome, though in one a search found only a part of the path. Their r²SCAN+rVV10 barriers and other energies differed by a mean 0.018 eV (under 2%), and by at most 0.05 eV but for two reaction energies (0.13 and 0.28 eV), whose searches probably found different products. The other 2 weren't compared. RPBE has no dispersion term, so can put a state that dispersion binds, as it does a large adsorbed molecule, far too high. The methods' agreement is therefore also counted without it. A value “on a cluster” is a hybrid's on the slab, corrected to the named method on a cluster that is cut from it, and so isn't independent of that hybrid's."], "members": [{"member": "0, (*O)₂SiF₂, bond to *O (a back bond)", "note": "Its own record lists a doubt.", "r²SCAN+rVV10": 1.69, "CCSD(T) on a cluster": 2.04, "HSE06-D3(BJ)": 1.98, "rev-vdW-DF2": 1.66, "RPBE": 2.03, "ωB97M-V on a cluster": 1.92}, {"member": "1, (*O)SiF₃, bond to *O (a back bond)", "note": "Its own record lists a doubt.", "r²SCAN+rVV10": 1.21, "CCSD(T) on a cluster": 1.56, "HSE06-D3(BJ)": 1.44, "rev-vdW-DF2": 1.27, "RPBE": 1.89, "ωB97M-V on a cluster": 1.42}], "agreement": {"margin": 0.03, "all methods but CCSD(T) on a cluster and RPBE and ωB97M-V on a cluster": {"on_each_member's_sign": {"agree": 2, "disagree": 0}, "on_each_pair's_order": {"agree": 1, "disagree": 0}}, "all methods": {"on_each_member's_sign": {"agree": 2, "disagree": 0}, "on_each_pair's_order": {"agree": 1, "disagree": 0}}, "HSE06-D3(BJ) against r²SCAN+rVV10": {"on_each_member's_sign": {"agree": 2, "disagree": 0}, "on_each_pair's_order": {"agree": 1, "disagree": 0}, "mean_difference": 0.26, "mean_absolute_difference_as_percent_of_the_mean_size": 17.9, "mean_absolute_difference_in_changes_between_members_as_percent_of_their_mean_size": 12.5}, "rev-vdW-DF2 against r²SCAN+rVV10": {"on_each_member's_sign": {"agree": 2, "disagree": 0}, "on_each_pair's_order": {"agree": 1, "disagree": 0}, "mean_difference": 0.015, "mean_absolute_difference_as_percent_of_the_mean_size": 3.1, "mean_absolute_difference_in_changes_between_members_as_percent_of_their_mean_size": 18.8}, "CCSD(T) on a cluster against r²SCAN+rVV10": {"on_each_member's_sign": {"agree": 2, "disagree": 0}, "on_each_pair's_order": {"agree": 1, "disagree": 0}, "mean_difference": 0.35, "mean_absolute_difference_as_percent_of_the_mean_size": 24.1, "mean_absolute_difference_in_changes_between_members_as_percent_of_their_mean_size": 0.0}, "RPBE against r²SCAN+rVV10": {"on_each_member's_sign": {"agree": 2, "disagree": 0}, "on_each_pair's_order": {"agree": 1, "disagree": 0}, "mean_difference": 0.51, "mean_absolute_difference_as_percent_of_the_mean_size": 35.2, "mean_absolute_difference_in_changes_between_members_as_percent_of_their_mean_size": 70.8}, "ωB97M-V on a cluster against r²SCAN+rVV10": {"on_each_member's_sign": {"agree": 2, "disagree": 0}, "on_each_pair's_order": {"agree": 1, "disagree": 0}, "mean_difference": 0.22, "mean_absolute_difference_as_percent_of_the_mean_size": 15.2, "mean_absolute_difference_in_changes_between_members_as_percent_of_their_mean_size": 4.2}}}, {"quantity": "the largest rise on the whole way from the reactants to the products, any desorption included, in eV", "methods_and_checks": ["Plane-wave PAW DFT on slabs in VASP 6.6.1, with no zero-point terms. A learned potential proposed the structures, r²SCAN+rVV10 converged them, and any other method is a single point on those. Where 17 saddles from the same search were set against experiments, mostly for small molecules on silicon and metals, r²SCAN+rVV10's energy from the gas was off by 0.38 eV on average (70% of their mean size), and too low in 16. Against seven measured activation energies of eliminations from silanes, halodisilanes and germanes in the gas, r²SCAN+rVV10 with zero-point terms was off by 0.18 eV on average (8%), and missed our mark on the changes between like reactions (0.28 eV off, or about 100% of their mean size). On those molecules ωB97M-V (7%) and CCSD(T) (5%) met our marks. The highest step of one atom's removal didn't predict the measured activation energies of eight whole etches of Si and SiO₂, and missed our mark. Three of those, all by halogens or their atoms, had a stage for which no path to a stable product was found, and the other five were off by 0.8 eV on average (about 80%). These checks, and any counts of repeated searches, are from calculations in our DFT code, another code. The quickest 26 of 28 steps that were searched afresh in both codes had the same sort of outcome, though in one a search found only a part of the path. Their r²SCAN+rVV10 barriers and other energies differed by a mean 0.018 eV (under 2%), and by at most 0.05 eV but for two reaction energies (0.13 and 0.28 eV), whose searches probably found different products. The other 2 weren't compared. RPBE has no dispersion term, so can put a state that dispersion binds, as it does a large adsorbed molecule, far too high. The methods' agreement is therefore also counted without it. A value “on a cluster” is a hybrid's on the slab, corrected to the named method on a cluster that is cut from it, and so isn't independent of that hybrid's."], "members": [{"member": "0, (*O)₂SiF₂, bond to *O (a back bond)", "note": "Its own record lists a doubt.", "r²SCAN+rVV10": 1.69, "CCSD(T) on a cluster": 2.04, "HSE06-D3(BJ)": 1.98, "rev-vdW-DF2": 1.66, "RPBE": 2.32, "ωB97M-V on a cluster": 1.92}, {"member": "1, (*O)SiF₃, bond to *O (a back bond)", "note": "Its own record lists a doubt.", "r²SCAN+rVV10": 1.21, "CCSD(T) on a cluster": 1.56, "HSE06-D3(BJ)": 1.44, "rev-vdW-DF2": 1.27, "RPBE": 2.02, "ωB97M-V on a cluster": 1.42}], "agreement": {"margin": 0.03, "all methods but CCSD(T) on a cluster and RPBE and ωB97M-V on a cluster": {"on_each_member's_sign": {"agree": 2, "disagree": 0}, "on_each_pair's_order": {"agree": 1, "disagree": 0}}, "all methods": {"on_each_member's_sign": {"agree": 2, "disagree": 0}, "on_each_pair's_order": {"agree": 1, "disagree": 0}}, "HSE06-D3(BJ) against r²SCAN+rVV10": {"on_each_member's_sign": {"agree": 2, "disagree": 0}, "on_each_pair's_order": {"agree": 1, "disagree": 0}, "mean_difference": 0.26, "mean_absolute_difference_as_percent_of_the_mean_size": 17.9, "mean_absolute_difference_in_changes_between_members_as_percent_of_their_mean_size": 12.5}, "rev-vdW-DF2 against r²SCAN+rVV10": {"on_each_member's_sign": {"agree": 2, "disagree": 0}, "on_each_pair's_order": {"agree": 1, "disagree": 0}, "mean_difference": 0.015, "mean_absolute_difference_as_percent_of_the_mean_size": 3.1, "mean_absolute_difference_in_changes_between_members_as_percent_of_their_mean_size": 18.8}, "CCSD(T) on a cluster against r²SCAN+rVV10": {"on_each_member's_sign": {"agree": 2, "disagree": 0}, "on_each_pair's_order": {"agree": 1, "disagree": 0}, "mean_difference": 0.35, "mean_absolute_difference_as_percent_of_the_mean_size": 24.1, "mean_absolute_difference_in_changes_between_members_as_percent_of_their_mean_size": 0.0}, "RPBE against r²SCAN+rVV10": {"on_each_member's_sign": {"agree": 2, "disagree": 0}, "on_each_pair's_order": {"agree": 1, "disagree": 0}, "mean_difference": 0.72, "mean_absolute_difference_as_percent_of_the_mean_size": 49.7, "mean_absolute_difference_in_changes_between_members_as_percent_of_their_mean_size": 37.5}, "ωB97M-V on a cluster against r²SCAN+rVV10": {"on_each_member's_sign": {"agree": 2, "disagree": 0}, "on_each_pair's_order": {"agree": 1, "disagree": 0}, "mean_difference": 0.22, "mean_absolute_difference_as_percent_of_the_mean_size": 15.2, "mean_absolute_difference_in_changes_between_members_as_percent_of_their_mean_size": 4.2}}}, {"quantity": "the saddle's energy from the gas, in eV", "methods_and_checks": ["Plane-wave PAW DFT on slabs in VASP 6.6.1, with no zero-point terms. A learned potential proposed the structures, r²SCAN+rVV10 converged them, and any other method is a single point on those. Where 17 saddles from the same search were set against experiments, mostly for small molecules on silicon and metals, r²SCAN+rVV10's energy from the gas was off by 0.38 eV on average (70% of their mean size), and too low in 16. Against seven measured activation energies of eliminations from silanes, halodisilanes and germanes in the gas, r²SCAN+rVV10 with zero-point terms was off by 0.18 eV on average (8%), and missed our mark on the changes between like reactions (0.28 eV off, or about 100% of their mean size). On those molecules ωB97M-V (7%) and CCSD(T) (5%) met our marks. The highest step of one atom's removal didn't predict the measured activation energies of eight whole etches of Si and SiO₂, and missed our mark. Three of those, all by halogens or their atoms, had a stage for which no path to a stable product was found, and the other five were off by 0.8 eV on average (about 80%). These checks, and any counts of repeated searches, are from calculations in our DFT code, another code. The quickest 26 of 28 steps that were searched afresh in both codes had the same sort of outcome, though in one a search found only a part of the path. Their r²SCAN+rVV10 barriers and other energies differed by a mean 0.018 eV (under 2%), and by at most 0.05 eV but for two reaction energies (0.13 and 0.28 eV), whose searches probably found different products. The other 2 weren't compared. RPBE has no dispersion term, so can put a state that dispersion binds, as it does a large adsorbed molecule, far too high. The methods' agreement is therefore also counted without it. A value “on a cluster” is a hybrid's on the slab, corrected to the named method on a cluster that is cut from it, and so isn't independent of that hybrid's."], "members": [{"member": "0, (*O)₂SiF₂, bond to *O (a back bond)", "note": "Its own record lists a doubt.", "r²SCAN+rVV10": 1.32, "CCSD(T) on a cluster": 1.74, "HSE06-D3(BJ)": 1.68, "rev-vdW-DF2": 1.36, "RPBE": 2.32, "ωB97M-V on a cluster": 1.62}, {"member": "1, (*O)SiF₃, bond to *O (a back bond)", "note": "Its own record lists a doubt.", "r²SCAN+rVV10": 0.93, "CCSD(T) on a cluster": 1.36, "HSE06-D3(BJ)": 1.25, "rev-vdW-DF2": 1.09, "RPBE": 2.02, "ωB97M-V on a cluster": 1.21}], "agreement": {"margin": 0.03, "all methods but CCSD(T) on a cluster and RPBE and ωB97M-V on a cluster": {"on_each_member's_sign": {"agree": 2, "disagree": 0}, "on_each_pair's_order": {"agree": 1, "disagree": 0}}, "all methods": {"on_each_member's_sign": {"agree": 2, "disagree": 0}, "on_each_pair's_order": {"agree": 1, "disagree": 0}}, "HSE06-D3(BJ) against r²SCAN+rVV10": {"on_each_member's_sign": {"agree": 2, "disagree": 0}, "on_each_pair's_order": {"agree": 1, "disagree": 0}, "mean_difference": 0.34, "mean_absolute_difference_as_percent_of_the_mean_size": 30.2, "mean_absolute_difference_in_changes_between_members_as_percent_of_their_mean_size": 10.3}, "rev-vdW-DF2 against r²SCAN+rVV10": {"on_each_member's_sign": {"agree": 2, "disagree": 0}, "on_each_pair's_order": {"agree": 1, "disagree": 0}, "mean_difference": 0.1, "mean_absolute_difference_as_percent_of_the_mean_size": 8.9, "mean_absolute_difference_in_changes_between_members_as_percent_of_their_mean_size": 30.8}, "CCSD(T) on a cluster against r²SCAN+rVV10": {"on_each_member's_sign": {"agree": 2, "disagree": 0}, "on_each_pair's_order": {"agree": 1, "disagree": 0}, "mean_difference": 0.425, "mean_absolute_difference_as_percent_of_the_mean_size": 37.8, "mean_absolute_difference_in_changes_between_members_as_percent_of_their_mean_size": 2.6}, "RPBE against r²SCAN+rVV10": {"on_each_member's_sign": {"agree": 2, "disagree": 0}, "on_each_pair's_order": {"agree": 1, "disagree": 0}, "mean_difference": 1.04, "mean_absolute_difference_as_percent_of_the_mean_size": 92.9, "mean_absolute_difference_in_changes_between_members_as_percent_of_their_mean_size": 23.1}, "ωB97M-V on a cluster against r²SCAN+rVV10": {"on_each_member's_sign": {"agree": 2, "disagree": 0}, "on_each_pair's_order": {"agree": 1, "disagree": 0}, "mean_difference": 0.29, "mean_absolute_difference_as_percent_of_the_mean_size": 25.8, "mean_absolute_difference_in_changes_between_members_as_percent_of_their_mean_size": 5.1}}}, {"quantity": "the adsorption energy, in eV", "methods_and_checks": ["Plane-wave PAW DFT on slabs in VASP 6.6.1, with no zero-point terms. A learned potential proposed the structures, r²SCAN+rVV10 converged them, and any other method is a single point on those. Where 17 saddles from the same search were set against experiments, mostly for small molecules on silicon and metals, r²SCAN+rVV10's energy from the gas was off by 0.38 eV on average (70% of their mean size), and too low in 16. Against seven measured activation energies of eliminations from silanes, halodisilanes and germanes in the gas, r²SCAN+rVV10 with zero-point terms was off by 0.18 eV on average (8%), and missed our mark on the changes between like reactions (0.28 eV off, or about 100% of their mean size). On those molecules ωB97M-V (7%) and CCSD(T) (5%) met our marks. The highest step of one atom's removal didn't predict the measured activation energies of eight whole etches of Si and SiO₂, and missed our mark. Three of those, all by halogens or their atoms, had a stage for which no path to a stable product was found, and the other five were off by 0.8 eV on average (about 80%). These checks, and any counts of repeated searches, are from calculations in our DFT code, another code. The quickest 26 of 28 steps that were searched afresh in both codes had the same sort of outcome, though in one a search found only a part of the path. Their r²SCAN+rVV10 barriers and other energies differed by a mean 0.018 eV (under 2%), and by at most 0.05 eV but for two reaction energies (0.13 and 0.28 eV), whose searches probably found different products. The other 2 weren't compared. RPBE has no dispersion term, so can put a state that dispersion binds, as it does a large adsorbed molecule, far too high. The methods' agreement is therefore also counted without it. A value “on a cluster” is a hybrid's on the slab, corrected to the named method on a cluster that is cut from it, and so isn't independent of that hybrid's."], "members": [{"member": "0, (*O)₂SiF₂, bond to *O (a back bond)", "note": "Its own record lists a doubt.", "r²SCAN+rVV10": -0.37, "CCSD(T) on a cluster": -0.3, "HSE06-D3(BJ)": -0.31, "rev-vdW-DF2": -0.3, "RPBE": 0.29, "ωB97M-V on a cluster": -0.3}, {"member": "1, (*O)SiF₃, bond to *O (a back bond)", "note": "Its own record lists a doubt.", "r²SCAN+rVV10": -0.29, "CCSD(T) on a cluster": -0.2, "HSE06-D3(BJ)": -0.19, "rev-vdW-DF2": -0.19, "RPBE": 0.13, "ωB97M-V on a cluster": -0.21}], "agreement": {"margin": 0.03, "all methods but CCSD(T) on a cluster and RPBE and ωB97M-V on a cluster": {"on_each_member's_sign": {"agree": 2, "disagree": 0}, "on_each_pair's_order": {"agree": 1, "disagree": 0}}, "all methods": {"on_each_member's_sign": {"agree": 0, "disagree": 2}, "on_each_pair's_order": {"agree": 0, "disagree": 1}}, "HSE06-D3(BJ) against r²SCAN+rVV10": {"on_each_member's_sign": {"agree": 2, "disagree": 0}, "on_each_pair's_order": {"agree": 1, "disagree": 0}, "mean_difference": 0.08, "mean_absolute_difference_as_percent_of_the_mean_size": 24.2, "mean_absolute_difference_in_changes_between_members_as_percent_of_their_mean_size": 50.0}, "rev-vdW-DF2 against r²SCAN+rVV10": {"on_each_member's_sign": {"agree": 2, "disagree": 0}, "on_each_pair's_order": {"agree": 1, "disagree": 0}, "mean_difference": 0.085, "mean_absolute_difference_as_percent_of_the_mean_size": 25.8, "mean_absolute_difference_in_changes_between_members_as_percent_of_their_mean_size": 37.5}, "CCSD(T) on a cluster against r²SCAN+rVV10": {"on_each_member's_sign": {"agree": 2, "disagree": 0}, "on_each_pair's_order": {"agree": 1, "disagree": 0}, "mean_difference": 0.08, "mean_absolute_difference_as_percent_of_the_mean_size": 24.2, "mean_absolute_difference_in_changes_between_members_as_percent_of_their_mean_size": 25.0}, "RPBE against r²SCAN+rVV10": {"on_each_member's_sign": {"agree": 0, "disagree": 2}, "on_each_pair's_order": {"agree": 0, "disagree": 1}, "mean_difference": 0.54, "mean_absolute_difference_as_percent_of_the_mean_size": 163.6, "mean_absolute_difference_in_changes_between_members_as_percent_of_their_mean_size": 300.0}, "ωB97M-V on a cluster against r²SCAN+rVV10": {"on_each_member's_sign": {"agree": 2, "disagree": 0}, "on_each_pair's_order": {"agree": 1, "disagree": 0}, "mean_difference": 0.075, "mean_absolute_difference_as_percent_of_the_mean_size": 22.7, "mean_absolute_difference_in_changes_between_members_as_percent_of_their_mean_size": 12.5}}}, {"quantity": "the reaction energy, in eV", "methods_and_checks": ["Plane-wave PAW DFT on slabs in VASP 6.6.1, with no zero-point terms. A learned potential proposed the structures, r²SCAN+rVV10 converged them, and any other method is a single point on those. Where 17 saddles from the same search were set against experiments, mostly for small molecules on silicon and metals, r²SCAN+rVV10's energy from the gas was off by 0.38 eV on average (70% of their mean size), and too low in 16. Against seven measured activation energies of eliminations from silanes, halodisilanes and germanes in the gas, r²SCAN+rVV10 with zero-point terms was off by 0.18 eV on average (8%), and missed our mark on the changes between like reactions (0.28 eV off, or about 100% of their mean size). On those molecules ωB97M-V (7%) and CCSD(T) (5%) met our marks. The highest step of one atom's removal didn't predict the measured activation energies of eight whole etches of Si and SiO₂, and missed our mark. Three of those, all by halogens or their atoms, had a stage for which no path to a stable product was found, and the other five were off by 0.8 eV on average (about 80%). These checks, and any counts of repeated searches, are from calculations in our DFT code, another code. The quickest 26 of 28 steps that were searched afresh in both codes had the same sort of outcome, though in one a search found only a part of the path. Their r²SCAN+rVV10 barriers and other energies differed by a mean 0.018 eV (under 2%), and by at most 0.05 eV but for two reaction energies (0.13 and 0.28 eV), whose searches probably found different products. The other 2 weren't compared. RPBE has no dispersion term, so can put a state that dispersion binds, as it does a large adsorbed molecule, far too high. The methods' agreement is therefore also counted without it. A value “on a cluster” is a hybrid's on the slab, corrected to the named method on a cluster that is cut from it, and so isn't independent of that hybrid's."], "members": [{"member": "0, (*O)₂SiF₂, bond to *O (a back bond)", "note": "Its own record lists a doubt. It's to the lowest product found, which is at another bond or site than the path. The path's own is -0.22 eV in r²SCAN+rVV10.", "r²SCAN+rVV10": -0.46, "HSE06-D3(BJ)": -0.37, "rev-vdW-DF2": -0.4, "RPBE": 0.04}, {"member": "1, (*O)SiF₃, bond to *O (a back bond)", "note": "Its own record lists a doubt. It's to the lowest product found. The path's own is -0.28 eV in r²SCAN+rVV10. r²SCAN+rVV10 chose that product, and in RPBE the record's other one is lower.", "r²SCAN+rVV10": -0.41, "HSE06-D3(BJ)": -0.3, "rev-vdW-DF2": -0.38}]}]}